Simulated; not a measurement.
{"formula": "CoP4O11", "space_group": "P2_1/c", "property": "relaxed structure and formation energy", "method": {"name": "r²SCAN+U (U = 2.3 eV on Co)", "program": "dft", "known_error": "On oxides and halides with a U in our tests, it missed measured formation enthalpies by 0.03 eV per atom and volumes by 1% on average. Its competing phases and elements may have used any of our builds. Put on one zero, their energies agreed within 0.13 meV per atom in nine of ten, but about one magnetic run in fifty ended in another state."}, "notes": ["A learned potential took the relaxation's first steps, and DFT finished it. No distortion of lower symmetry was looked for, except any that an order of spins or orbitals brings, so the crystal may be unstable against one.", "The hull is built from a list of measured and predicted phases of these elements, in the same method. Most of those were relaxed by a learned potential and then loosely by DFT, which in a few left the potential's cell as it was.", "The energies of the metals with a U, and of O₂, F₂ and Cl₂, each have a shift that is fitted to measured formation enthalpies.", "A label such as P1 counts that element's sites, in the structure's order.", "A crystal with this formula and space group has been made, but this one began from another, predicted structure, and needn't have the same arrangement of atoms.", "The formation energy is relative to Co's fitted energy, black P (measured enthalpies usually start from red P or else from white P, which lies higher) and O₂'s fitted energy.", "In our tests on oxides, the gap in r²SCAN with a U missed measured ones by 0.5 eV on average, and was about as often too wide as too narrow.", "r²SCAN+U can choose the wrong magnetic order, or give one to a crystal that really has none."], "caution": "Some of these results are doubtful; see the notes after them.", "structure": {"cell": {"a": 8.134, "b": 12.372, "c": 11.05, "beta": 130.53}, "sites": [["Co", "4e", 0.0101, 0.0334, 0.2375], ["P", "4e", 0.0004, 0.211, 0.6031], ["P", "4e", 0.3386, 0.503, 0.6559], ["P", "4e", 0.352, 0.1495, 0.598], ["P", "4e", 0.3512, 0.6674, 0.2347], ["O", "4e", -0.0001, 0.1014, 0.6542], ["O", "4e", 0.0409, 0.1916, 0.1945], ["O", "4e", 0.1653, 0.2159, 0.5668], ["O", "4e", 0.2051, 0.532, 0.6978], ["O", "4e", 0.2252, 0.7338, 0.0768], ["O", "4e", 0.2203, 0.6022, 0.2532], ["O", "4e", 0.2534, 0.0132, 0.992], ["O", "4e", 0.2929, 0.0774, 0.4709], ["O", "4e", 0.468, 0.093, 0.7628], ["O", "4e", 0.4787, 0.1035, 0.2609], ["O", "4e", 0.4854, 0.742, 0.868]], "relaxed_in": "r²SCAN+U (U = 2.3 eV on Co)", "before_relaxation": {"source": "a calculated one from the Alexandria database", "space_group": "P2_1/c", "cell": {"a": 8.325, "b": 12.544, "c": 11.255, "beta": 131.1}, "sites": [["Co", "4e", 0.0065, 0.0351, 0.2348], ["P", "4e", 0, 0.2088, 0.6048], ["P", "4e", 0.3364, 0.5023, 0.6594], ["P", "4e", 0.3516, 0.1523, 0.6015], ["P", "4e", 0.3516, 0.6645, 0.2374], ["O", "4e", 0.0005, 0.0997, 0.6551], ["O", "4e", 0.0276, 0.1937, 0.1903], ["O", "4e", 0.1751, 0.2181, 0.5813], ["O", "4e", 0.2132, 0.5271, 0.7089], ["O", "4e", 0.2181, 0.73, 0.0793], ["O", "4e", 0.2312, 0.5996, 0.2636], ["O", "4e", 0.243, 0.0134, 0.994], ["O", "4e", 0.2806, 0.0825, 0.4702], ["O", "4e", 0.4781, 0.0945, 0.7664], ["O", "4e", 0.4848, 0.1017, 0.2638], ["O", "4e", 0.4903, 0.7443, 0.8689]]}}, "values": {"formation_energy_eV_per_atom": -2.233, "energy_above_hull_meV_per_atom": 0, "band_gap_eV": 4.01, "gap_is_direct": true, "least_direct_gap_eV": 4.01, "density_g_per_cm3": 2.82, "volume_Å3_per_atom": 13.21, "magnetic_order": "antiferromagnetic", "kind_of_order_is_decided_in_this_method": false, "net_moment_μB_per_formula_unit": 0.0, "dimensions_of_bonding": 3, "is_polar": false, "nearest_neighbours_Å": {"P–O": 1.45, "Co–O": 2.07}, "neighbours": {"Co": "6 O at 2.07 to 2.13 Å [CoO₆ octahedron, angles 81 to 100°]", "P1, P2, P3 and P4": "4 O at 1.45 to 1.64 Å", "O1, O2, O4, O6, O7 and O8": "1 P at 1.45 to 1.48 Å and 1 Co at 2.07 to 2.13 Å (P–O–Co 138 to 169°)", "O3, O5, O9, O10 and O11": "2 P at 1.55 to 1.64 Å (125 to 140° apart)"}, "lowest_mixture_of_other_formulas": [{"formula": "CoP2O6", "space_group": "C2/c", "share_of_atoms": 0.562, "formation_energy_eV_per_atom": -2.231, "structure_is_from": "the Materials Project"}, {"formula": "P2O5", "space_group": "Pnma", "share_of_atoms": 0.438, "formation_energy_eV_per_atom": -2.224, "structure_is_from": "the Materials Project"}], "energy_above_that_mixture_meV_per_atom": -5}, "measured": ["Measured: volume 12.88 Å³/atom (diffraction)."], "notes_on_the_results": {"notes": ["The lowest orders that were compared lie within 1 meV per magnetic atom of each other, so in this method the crystal would order only below about 10 K, if at all, unless other pairs of spins couple more strongly.", "Through its 6 O, Co shares corners with 6 P. Through their 4 O, P1 and P2 each share corners with 2 Co and 2 P (P–O–P 125 to 140°). Through their 4 O, P3 and P4 each share corners with 1 Co and 3 P (P–O–P 125 to 140°).", "Another structure of this formula, a measured one (COD 8104074) in space group P2_1/c too, lies 3 meV per atom below the crystal, which counts as a tie, and has nearly the same volume.", "The magnetic order is undecided, since the lowest states are too close to rank with confidence.", "Occupations of the d shells' natural orbitals, out of 1 for each spin, with U = 2.3 eV on Co: Co, majority 1.00 × 3, 0.99 × 2 and minority 1.00 × 2, 0.08 × 2, 0.03.", "The electrons with a U may settle in several states, and this is the lowest that a search found in this cell.", "The band gap is direct, at Γ."]}, "run_times": {"relaxation_and_ground_state": ["The learned potential PET-OMat, first guess at the structure, which DFT may not use (64 atoms): 18 s on 4 vCPUs (AMD EPYC).", "r²SCAN+U single point, 29 runs (spin-polarised): from 15 s (64 atoms, 12 k-points, light settings) to 5.1 min (64 atoms, 63 k-points) on 16 vCPUs, summing to 19 min.", "r²SCAN+U single point (64 atoms, 8 k-points, light settings): 20 s on 4 vCPUs (Intel Xeon).", "r²SCAN+U search for the lowest filling of the orbitals, 2 runs (64 atoms, 4 k-points, spin-polarised, light settings): 41 s to 14 min each on 16 vCPUs (AMD EPYC).", "r²SCAN+U relaxation (64 atoms, 12 k-points, spin-polarised, 8 steps): 42 s on 16 vCPUs (AMD EPYC).", "r²SCAN+U single point with band energies, 2 runs (64 atoms, 63 k-points, spin-polarised): 86 s (bands at 14 k-points) and 2.6 min (bands at 67 k-points) on 16 vCPUs (AMD EPYC).", "Together these used 10 vCPU-hours."]}}